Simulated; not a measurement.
{"formula": "Mg2AgIn", "space_group": "Pmm2", "property": "Bader charges", "method": {"name": "r²SCAN, with Bader's analysis of the density", "program": "our DFT code", "known_error": "In our tests on over 100 crystals, our DFT code's and VASP's mean charges of an element differed by 0.01 e in the median, and by about 0.3 e at most, in perchlorates, where our DFT code's match a calculation with all the electrons."}, "notes": ["A Bader charge is not an oxidation state: in a salt it's usually smaller, and in an alloy it also counts how the atoms share the space.", "Our own script averages the atoms' charges, and gives any maximum of the density on a bond between two like atoms of a non-metal or metalloid to those atoms.", "Electrons between the atoms, as in an electride, count as an atom's unless the density has a maximum there."], "caution": "The crystal's structure or ground state is in some doubt; see the notes after the results.", "values": {"mean_charges_e": {"Mg": 1.51, "Ag": -1.5, "In": -1.51}, "mean_basin_volumes_Å3": {"Mg": 7.1, "Ag": 31.6, "In": 34.9}}, "structure": {"cell": {"a": 3.213, "b": 4.842, "c": 5.187}, "sites": [["Mg", "1a", 0, 0, 0], ["Mg", "1b", 0, 0.5, 0.3658], ["Ag", "1c", 0.5, 0, 0.4973], ["In", "1d", 0.5, 0.5, 0.8529]], "relaxed_in": "r²SCAN", "starting_structure": "a calculated one from the Alexandria database"}, "ground_state": {"method": "r²SCAN", "program": "our DFT code", "energy_above_hull_meV_per_atom": 27, "magnetic_order": "none"}, "notes_on_the_results": {"notes": ["The remaining notes are on the crystal's structure and ground state.", "Another structure of this formula, one from Alexandria in space group P4/mmm, lies 10 meV per atom below the crystal."]}, "run_times": {"this_property": ["Our DFT code, r²SCAN single point with Bader charges (4 atoms, 2,700 k-points): 32 s on 4 vCPUs (AMD EPYC)."]}}